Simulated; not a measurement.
{"material": "A free film of non-polar orthorhombic (Pbcn) ZrO2 with (011) faces, 8 layers of cations thick, at its crystal's own lattice, with 2 × (H2O taken up) on each face of the cell", "series": ["A free film of non-polar orthorhombic (Pbcn) ZrO2 with (011) faces, 8 layers of cations thick, at its crystal's own lattice, with both faces ended alike. What changes is the ending.", "A free film of ZrO2 with faces that come from the fluorite cube's {110}, 8 layers of cations thick, at its crystal's own lattice, with 2 × (H2O taken up) on each face of the cell. What changes is the phase and its face.", "A free film of a compound in the phase non-polar orthorhombic (Pbcn) with (011) faces, 8 layers of cations thick, at its crystal's own lattice, with 2 × (H2O taken up) on each face of the cell. What changes is the compound.", "A free film of non-polar orthorhombic (Pbcn) ZrO2 with (011) faces, 8 layers of cations thick, at its crystal's own lattice, with n × (H2O taken up) on each face of the cell. What changes is the number n."], "method": "Plane-wave PAW DFT in VASP 6.6.1, with static nuclei and a 600 eV cutoff, on a neutral periodic film of Zr16O36H8 with 14 Å of vacuum and a dipole correction. It was cut from the crystal's r²SCAN+rVV10 structure (indexed on a cell of 5.029, 5.615 and 5.183 Å at 90.0°, 90.0° and 90.0°), with a face of 5.029 × 7.641 Å at 90.0°. Energies are on a 2×1 k-mesh that is shifted off Γ. Levels are on a 2×2 one with Γ, which can miss a band's edge, and so are HSE06's energies, as differences from r²SCAN+rVV10's. One-shot HSE06 is HSE06's energy and levels on r²SCAN+rVV10's orbitals, without self-consistency. There is no vibrational energy, substrate or electrode. The learned potential PET-MAD, with an electrostatic term of ours, relaxed 1592 arrangements of a face on 3 cuts of the crystal, with the inside held, and then 164 whole films. It also relaxed 21 starts made from the forms that like films take at another thickness or strain, in a smaller cell or in a like compound. With steps from PET-MAD, r²SCAN+rVV10 relaxed 12 structures, and this is the lowest that keeps the phase. The others ended +0.04, +0.09, -0.58, -0.75, -0.95, -1.19, -1.34, -1.39, -1.88, -1.96 and -1.96 eV from it. One that only DFT keeps may have little or no barrier against leaving its phase. No larger cell was searched, and no other phase unless this film or a like one fell into it. Every atom was free, with no symmetry. The other functionals' values are single points on that structure and on its crystal's. By our own marks, a film keeps its phase if at most a twentieth of its middle layers' bonds break, as few are new, and as vectors they lie within 0.35 Å of the crystal's on average. A bond that moves by over 1.2 Å counts as broken.", "known_errors": ["r²SCAN+rVV10's adsorption energies of water, with no vibrations, against 10 heats measured on oxides' powders: 39% off on average (our mark is 25%), and 10 are too large in size; the changes between them are 59% off (mark 50%), and 26 of 33 go the right way. This missed our marks.", "r²SCAN+rVV10's adsorption energies of water and ammonia, with no vibrations, against 6 from thermal desorption off single faces of TiO2 and MgO: 24% off on average (our mark is 25%), and 5 are too large in size; the changes between them are 40% off (mark 50%), and 6 of 6 go the right way. This met our marks.", "r²SCAN+rVV10's surface energies with water, against 7 measured on powders: 62% off on average (our mark is 25%), and 0 are too large in size; the changes between them are 92% off (mark 50%), and 13 of 17 go the right way. This missed our marks.", "The crystals' ionisation energies in HSE06, one-shot or self-consistent, against 9 from photoemission on oxides and GaN: 7% off on average (our mark is 10%), and 3 are too large in size; the changes between them are 71% off (mark 50%), and 24 of 27 go the right way. This missed our marks.", "A search with twice the effort, from another seed, found a lower form, by over 0.02 J/m², in 3 of 34 films with an ending or moved ions that keep their phase. The largest gain was 0.09 J/m², or 8% of their mean surface energy.", "The records give the forms so found, but a film with no such start may have missed as much.", "With hydrogen on the faces, the levels depend on which of several nearly tied arrangements is lowest. In 33 of our first 94 watered films with several forms, those within 0.1 eV of each other differed by over 0.5 eV in the vacuum's step, and by up to 1.9 eV, or 30% of an ionisation energy.", "In PBEsol, Quantum ESPRESSO's energies for each area differ from VASP's by 1.1% on average, in 82 of our bare films.", "On average over the 319 of our bare ZrO2 films that had both, one-shot HSE06 differs from self-consistent HSE06 by 0.2% in the energy for each area, +0.05 eV (+0.6%) in the ionisation energy and +0.12 eV (+2.4%) in the gap."], "doubts": ["Some of these results are doubtful; see the notes after them."], "thickness_at_the_crystal's_density_nm": 1.52, "r²SCAN+rVV10_phase": "Of the 66 bonds that its middle has as cut, it has broken 0, and it has made 1 new. As vectors they lie 0.15 Å from the crystal's. The coordination there is 5.7. So it keeps its phase. It is only metastable, as another film that was found lies 1.96 eV a cell (123 meV per cation) lower in r²SCAN+rVV10, at the same lattice. Of the 66 bonds that that one's middle has as cut, it has broken 6, and it has made 16 new. As vectors they lie 0.60 Å from the crystal's. The coordination there is 6.5. So it has left its phase, as it was cut. Of the compound's crystals that we calculated, each turned and strained to fit, the nearest to its middle is polar orthorhombic (Pca2₁), with the atoms a root-mean-square 0.08 Å off, and the next is non-polar orthorhombic (Pbcn), at 0.32 Å.", "energies": {"about": "The film's energy over that of its crystal and the gases, for the area of its two faces, so it's their mean. The cell takes up 4 H2O, as free molecules at 0 K.", "surface_energy_J_per_m2": {"r²SCAN+rVV10": 0.41, "r²SCAN": 0.315, "PBEsol": 0.274, "LDA": 0.198, "one-shot HSE06": 0.364, "spread_as_percent_of_the_main_value": 52}, "the_compound's_usual_phase": "monoclinic (P2₁/c)", "the_film's_energy_over_that_phase's_crystal_and_the_gases_meV_per_cation": {"r²SCAN+rVV10": 265.5, "r²SCAN": 220.4, "PBEsol": 241.7, "LDA": 257.4, "one-shot HSE06": 217.6}, "its_own_crystal's_part_of_that_meV_per_cation": {"r²SCAN+rVV10": 142.5, "r²SCAN": 125.9, "PBEsol": 159.5, "LDA": 198.1, "one-shot HSE06": 108.6}, "coverage": "5.20 × (H2O taken up) per nm²", "energy_of_the_change_from_the_bare_film_eV": {"for": "each (H2O taken up)", "r²SCAN+rVV10": -1.762, "r²SCAN": -1.668, "PBEsol": -1.489, "LDA": -1.727, "one-shot HSE06": -1.518, "methods_agree_on_the_sign": "yes"}}, "r²SCAN+rVV10_stress": {"about": "The film's stress beyond its crystal's, as the mean of its two faces. It's positive where a face would shrink, and x is along the cell's first axis.", "surface_stress_N_per_m": {"xx": 0.27, "yy": 5.01, "xy": 0.0}}, "levels_eV": {"the_top's_vacuum_over_the_bottom's": {"r²SCAN+rVV10": 0.0, "r²SCAN": 0.0, "PBEsol": 0.0, "LDA": 0.0}, "about_the_edges": "Against the vacuum beside each face. The film's own edges are its last filled and first empty levels, wherever in the film they lie. The crystal's edges are those of the bulk, placed by the mean potential at the middle layers' cations, so they leave out surface states and confinement.", "the_film's_own_edges": {"r²SCAN+rVV10": {"top": {"ionisation_energy": 7.0, "electron_affinity": 2.39}, "bottom": {"ionisation_energy": 6.99, "electron_affinity": 2.39}, "gap": 4.6}, "one-shot HSE06": {"top": {"ionisation_energy": 7.79, "electron_affinity": 1.92}, "bottom": {"ionisation_energy": 7.78, "electron_affinity": 1.92}, "gap": 5.87}}, "the_crystal's_edges": {"r²SCAN+rVV10": {"top": {"ionisation_energy": 7.22, "electron_affinity": 2.14}, "bottom": {"ionisation_energy": 7.22, "electron_affinity": 2.13}, "gap": 5.08}, "one-shot HSE06": {"top": {"ionisation_energy": 7.97, "electron_affinity": 1.63}, "bottom": {"ionisation_energy": 7.97, "electron_affinity": 1.63}, "gap": 6.34}}, "change_in_the_crystal's_ionisation_energy_from_the_bare_film_as_the_faces'_mean": {"r²SCAN+rVV10": 0.84, "one-shot HSE06": 0.84, "methods_agree_on_the_sign": "yes"}}, "r²SCAN+rVV10_structure": {"about": "Coordinations are Hoppe's effective ones, with their weighted bond lengths. An anion's charge is Bader's, with its hydrogens'. A face's anions are those down to 1.2 Å under its outer layer of cations. As cut, each layer has cations at more than one height, and the spacings are between the layers' mean heights, not between single planes.", "space_group_within_0.05_A": "P2_1", "its_cut_leaves_two_like_faces": true, "the_crystal": {"coordination": 5.7, "bond_A": 2.096, "bader_charge_e": 2.69, "anions": ["8 O on 3 cations at 2.11 Å, -1.34 e"]}, "layers_of_cations_from_the_top": {"coordination": [5.5, 6.0, 5.6, 5.8, 5.8, 5.6, 6.0, 5.5], "bond_A": [2.108, 2.129, 2.093, 2.099, 2.099, 2.093, 2.129, 2.108], "bader_charge_e": [2.68, 2.69, 2.67, 2.69, 2.69, 2.67, 2.69, 2.68]}, "spacings_between_them_A": [1.826, 1.911, 1.897, 1.911, 1.898, 1.913, 1.824], "their_changes_from_the_crystal's_percent": [-4.1, 0.4, -0.4, 0.3, -0.3, 0.4, -4.2], "each_face's_anions_and_any_foreign_ones_inside": {"top": ["3 O on 3 cations at 2.13 Å, -1.32 e", "2 OH on 1 cation at 2.01 Å, -0.65 e", "2 OH on 2 cations at 2.20 Å, -0.70 e"], "bottom": ["3 O on 3 cations at 2.13 Å, -1.32 e", "2 OH on 1 cation at 2.01 Å, -0.65 e", "2 OH on 2 cations at 2.20 Å, -0.70 e"]}, "cell_A": [[5.029, 0.0, 0.0], [0.0, 7.641, 0.0], [0.0, 0.0, 32.6]], "fractional_positions": {"H": "0.5977 0.6275 0.7846; 0.2221 0.1617 0.7663; 0.8695 0.8800 0.7357; 0.9426 0.1702 0.7211; 0.4403 0.5795 0.2787; 0.3670 0.8687 0.2641; 0.7187 0.5892 0.2334; 0.0971 0.1214 0.2154", "O": "0.5441 0.5409 0.7649; 0.1990 0.0703 0.7462; 0.6959 0.8587 0.7239; 0.8051 0.2205 0.7025; 0.3225 0.3533 0.6954; 0.2555 0.7982 0.6904; 0.8091 0.5753 0.6687; 0.2045 0.0897 0.6470; 0.6870 0.9613 0.6425; 0.2416 0.5480 0.6283; 0.7057 0.3030 0.6100; 0.2334 0.8557 0.5886; 0.7786 0.6980 0.5852; 0.2487 0.2657 0.5723; 0.7694 0.0324 0.5481; 0.2664 0.5871 0.5319; 0.7247 0.4274 0.5264; 0.2273 0.9918 0.5109; 0.7270 0.7578 0.4890; 0.2246 0.3219 0.4734; 0.7663 0.1622 0.4680; 0.2690 0.7171 0.4518; 0.7492 0.4837 0.4277; 0.2779 0.0512 0.4147; 0.7328 0.8935 0.4112; 0.2052 0.4462 0.3899; 0.7408 0.2018 0.3714; 0.1861 0.7879 0.3573; 0.7036 0.6590 0.3529; 0.3075 0.1739 0.3312; 0.7541 0.9509 0.3096; 0.8200 0.3960 0.3042; 0.3028 0.5289 0.2972; 0.1935 0.8904 0.2759; 0.6956 0.6799 0.2536; 0.0432 0.2081 0.2350", "Zr": "0.4941 0.5934 0.7064; 0.4583 0.0630 0.6977; 0.0213 0.3397 0.6515; 0.0094 0.7981 0.6406; 0.4923 0.0610 0.5932; 0.4995 0.5070 0.5817; 0.9990 0.7873 0.5357; 0.0002 0.2320 0.5228; 0.4998 0.5174 0.4771; 0.4990 0.9621 0.4642; 0.9988 0.2424 0.4182; 0.9919 0.6883 0.4067; 0.5079 0.9513 0.3594; 0.5197 0.4096 0.3481; 0.9559 0.6863 0.3020; 0.9924 0.1558 0.2936"}}, "notes_on_the_results": {"doubts": ["ZrO2's free Pbcn crystal isn't quite a minimum in r²SCAN+rVV10. ", "Any faces with which it leaves its phase are passed over, so its faces needn't be those that it has at other thicknesses.", "The bare film that its change counts from lies on another cut of the crystal, so that change includes rearranging the film from one cut to the other.", "The bare film that its change counts from is only metastable, 0.10 J/m² over one that has left the phase, in r²SCAN+rVV10.", "No barrier towards the lower film was calculated, so this one may only rest on a shoulder on the way there."]}, "run_times": ["a crystal's r²SCAN+rVV10 relaxation in VASP, with steps from PET-MAD, 10 runs (12 to 24 atoms): 274 to 1,537 s each on 16 vCPUs (AMD EPYC, Intel Xeon).", "a search of the faces with the learned potential PET-MAD, 9 runs (48 to 60 atoms): 145 to 703 s each on 16 vCPUs (AMD EPYC, Intel Xeon).", "a film's r²SCAN+rVV10 relaxation in VASP, with steps from PET-MAD, 29 runs (48 to 60 atoms): 375 to 2,248 s each on 16 vCPUs (AMD EPYC, Intel Xeon).", "relaxations with the learned potential PET-MAD, 9 runs (48 to 60 atoms): 44 to 288 s each on 8 vCPUs (AMD EPYC, Intel Xeon).", "a film's single points in VASP, in r²SCAN+rVV10, r²SCAN, PBEsol and the LDA, with Bader's charges by critic2, 2 runs (48 to 60 atoms): 701 to 1,214 s each on 16 vCPUs (AMD EPYC, Intel Xeon).", "a film's one-shot HSE06 single point in VASP, after one in r²SCAN+rVV10, 2 runs (48 to 60 atoms): 669 to 1,578 s each on 16 vCPUs (AMD EPYC, Intel Xeon).", "a crystal's single points in VASP, in r²SCAN+rVV10, r²SCAN, PBEsol and the LDA, with Bader's charges by critic2 (12 atoms): 126 s on 8 vCPUs (AMD EPYC).", "a crystal's one-shot HSE06 single point in VASP, after one in r²SCAN+rVV10, 3 runs (12 atoms): 118 to 199 s each on 8 vCPUs (AMD EPYC).", "a crystal's single points in VASP, in r²SCAN+rVV10, r²SCAN, PBEsol and the LDA, with Bader's charges by critic2, 2 runs (12 atoms): 179 to 256 s each on 16 vCPUs (AMD EPYC).", "a film's HSE06 single point in VASP, after one in r²SCAN+rVV10 (48 atoms): 4,533 s on 32 vCPUs (Intel Xeon).", "a crystal's HSE06 single point in VASP, after one in r²SCAN+rVV10 (12 atoms): 683 s on 16 vCPUs (Intel Xeon).", "a crystal's r²SCAN+rVV10 relaxation in VASP, with steps from PET-MAD, 2 runs (12 atoms): 330 to 446 s each on 8 vCPUs (Intel Xeon).", "a molecule's r²SCAN+rVV10 relaxation in VASP, and its single points in the other functionals (3 atoms): 457 s on 16 vCPUs (AMD EPYC)."]}